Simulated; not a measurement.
{"formula": "TiSiTe6", "space_group": "C2/m", "property": "band gap under pressure", "method": {"name": "r²SCAN+rVV10, from cells of slightly less and more volume with the shape and atoms relaxed, at 0 K", "program": "dft", "known_error": "In our tests of r²SCAN on nine mostly stiff crystals without moments, the gap's dE/d ln V was on average 1.0 eV from the measured one and its dE/dP 7 meV per GPa, though a soft crystal's error per GPa can be many times that."}, "notes": ["Its molecules, chains or layers are only weakly bound to one another, so the modulus, and any slope per GPa, is rough.", "The slopes leave out spin–orbit coupling, which can change them."], "caution": "The crystal's structure or ground state is in some doubt; see the notes after the results.", "values": {"gap_slope_with_pressure_meV_per_GPa": -87.0, "gap_slope_with_log_volume_eV": 1.97, "least_direct_gap_slope_with_log_volume_eV": 1.85, "hydrostatic_bulk_modulus_GPa": 22.7}, "structure": {"cell": {"a": 14.241, "b": 3.902, "c": 17.436, "beta": 104.53}, "sites": [["Ti", "4i", 0.2327, 0, 0.2626], ["Si", "4i", 0.222, 0, 0.4077], ["Te", "4i", 0.0863, 0, 0.1183], ["Te", "4i", 0.1317, 0, 0.6505], ["Te", "4i", 0.1859, 0, 0.8187], ["Te", "4i", 0.3461, 0, 0.98], ["Te", "4i", 0.3696, 0, 0.5359], ["Te", "4i", 0.4182, 0, 0.7425]], "relaxed_in": "r²SCAN+rVV10", "starting_structure": "a guess, made by putting other elements into another crystal's structure, and relaxing or resizing it with learned potentials"}, "ground_state": {"method": "r²SCAN+rVV10", "program": "dft", "energy_above_hull_meV_per_atom": 28, "band_gap_eV": 0.38, "band_gap_with_spin_orbit_eV": 0.33, "magnetic_order": "none"}, "notes_on_the_results": {"notes": ["With 1% less and more volume (steps of 0.01 in ln V), and the shape and atoms relaxed, the pressure changes by +0.24 and −0.21 GPa, which is a bulk modulus of 22.7 GPa. Each 1% of volume changes a by 0.59%, b by 0.11% and c by 0.29%, and the angles too.", "The r²SCAN+rVV10 gap changes by −20 meV when squeezed and by +20 meV when stretched, so dE/d ln V is 1.97 eV and dE/dP is −87.0 meV per GPa.", "The least direct gap changes by −18 meV when squeezed and by +19 meV when stretched, so its dE/d ln V is 1.85 eV and its dE/dP is −81.5 meV per GPa.", "The remaining notes are on the crystal's structure and ground state.", "In r²SCAN+rVV10, a gap as narrow as this crystal's is often half the real one, or less."]}, "run_times": {"this_property": ["r²SCAN+rVV10 relaxation in a fixed cell, 7 runs (16 atoms, 90 k-points): from 38 s (4 steps) to 2.5 min (8 steps) on 16 vCPUs (Intel Xeon), summing to 8.0 min.", "r²SCAN+rVV10 single point with band energies, 3 runs (16 atoms, 60 k-points, bands at 35 k-points): 10 to 24 s each on 16 vCPUs, summing to 49 s.", "Together these used 2.4 vCPU-hours."]}}